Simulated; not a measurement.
{"formula": "Mg2CdO3", "space_group": "Cc", "property": "surface energy and band edges", "of": {"face": "(3 3 -1)", "terminations": ["O, with Mg2CdO at 0.12 Å beneath it as cut", "O, with Mg2CdO at 0.15 Å beneath it as cut"]}, "method": {"name": "r²SCAN on a slab, with HSE06 for the band edges that are marked so", "program": "dft", "known_error": "In our tests on ten faces, ionisation energies were on average 0.4 eV off in HSE06 and 0.8 in r²SCAN, and up to 1.1 and 1.7 too low (MgO), and seven faces' affinities 0.3 and 0.4 eV off on average, and up to 0.9 and 1.2; the surface energy is untested."}, "notes": ["The band edges are the crystal's own, and leave out the face's states in the gap, which either side may hold.", "The cut breaks 8.5 Mg–O (1.96 to 1.99 Å) and 4.2 Cd–O (2.19 to 2.20 Å) bonds per nm², for the two new faces together.", "The slab's two sides differ, so its energy and stress are their means, and any pair of numbers is in the order of the terminations.", "The slab is bare and stoichiometric. A learned potential (PET-OMat) chose its cut and starting positions, from which r²SCAN relaxed it, with its middle held. A reconstruction may have been missed.", "The remaining notes are on the crystal's structure and ground state.", "The gap of an oxide of Zn, Cd, In or tetravalent Sn in r²SCAN is often half the real one."], "caution": "The crystal's structure or ground state is in some doubt; see the notes after the results.", "structure": {"cell": {"a": 5.773, "b": 10.069, "c": 5.73, "beta": 108.78}, "sites": [["Mg", "4a", 0, 0.0827, 0], ["Mg", "4a", 0.0006, 0.2448, 0.4994], ["Cd", "4a", 0.0028, 0.4135, 0.0071], ["O", "4a", 0.3568, 0.0992, 0.1043], ["O", "4a", 0.362, 0.2666, 0.6335], ["O", "4a", 0.4041, 0.4187, 0.1359]], "relaxed_in": "r²SCAN", "starting_structure": "a calculated one from the Alexandria database", "slab": {"atoms": 120, "thickness_A": 16.7, "surface_cell": {"a": 5.8, "b": 16.28, "gamma": 90.4}}}, "values": {"mean_surface_energy_J_per_m2": 1.32, "ionisation_energy_eV": [5.97, 6.12], "electron_affinity_eV": [3.74, 3.89], "ionisation_energy_hse06_eV": [6.63, 6.79], "electron_affinity_hse06_eV": [3.43, 3.59], "filled_surface_states_above_valence_top_eV": 0.33, "mean_tensile_surface_stress_averaged_over_directions_N_per_m": -0.8, "outer_atoms_move_out_from_slab_middle_A": [{"O": -0.06}, {"O": -0.04}]}, "ground_state": {"method": "r²SCAN", "program": "dft", "energy_above_hull_meV_per_atom": 126, "magnetic_order": "none"}, "notes_on_the_results": {"notes": ["The remaining notes are on the crystal's structure and ground state.", "Another structure of this formula, one from OQMD in space group P-3m1, lies 72 meV per atom below the crystal."]}, "run_times": {"this_property": ["The learned potential PET-OMat, first guess at the structure, which DFT may not use (12 atoms): 13 s on 4 vCPUs (AMD EPYC).", "The learned potential PET-OMat, screening and relaxations of candidate slabs, 5 runs (at most 128 atoms): from 58 s (1 face) to 6.2 min (14 faces) on 16 vCPUs (AMD EPYC), summing to 13 min.", "r²SCAN relaxation in a fixed cell, 4 runs (cell with vacuum): from 12 s (36 atoms, 9 k-points, 4 steps) to 59 s (120 atoms, 3 k-points, 4 steps) on 16 vCPUs (AMD EPYC), summing to 2.1 min.", "r²SCAN single point, 17 runs: from 15 s (36 atoms, 16 k-points, cell with vacuum) to 2.7 min (60 atoms, 100 k-points, cell with vacuum) on 16 vCPUs (AMD EPYC), summing to 17 min.", "r²SCAN single point, 6 runs: from 11 s (12 atoms, 80 k-points) to 27 s (36 atoms, 9 k-points, cell with vacuum) on 4 vCPUs (AMD EPYC), summing to 1.9 min.", "r²SCAN single point with band energies, 2 runs (cell with vacuum): 69 s (48 atoms, 16 k-points, bands at 38 k-points) and 4.0 min (120 atoms, 8 k-points, bands at 22 k-points) on 16 vCPUs (AMD EPYC).", "r²SCAN single point with band energies, 2 runs (12 atoms, bands at 1 k-point): 10 s (45 k-points) and 12 s (4×4×4 k-mesh) on 4 vCPUs (AMD EPYC).", "HSE06 single point (12 atoms, 4×4×4 k-mesh): 22 s on 16 vCPUs (AMD EPYC).", "HSE06 single point, 2 runs (cell with vacuum): 48 s (36 atoms, 9 k-points) and 2.4 min (84 atoms, 3 k-points) on 16 vCPUs (AMD EPYC).", "Together these used 11 vCPU-hours.", "These runs were for 7 cuts of its faces together."]}}